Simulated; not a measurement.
{"formula": "TiCoSb", "space_group": "F-43m", "property": "relaxed structure and ground state", "method": {"name": "vdW-DF2", "program": "VASP 6.6.1", "in_general": "The crystal is relaxed with density functional theory in VASP, a plane-wave PAW code, using vdW-DF2, a nonlocal van der Waals functional, with spin. DFT starts from a learned potential's guess (PET-MAD or PET-OMat) where that lies near the starting structure, and from the starting structure too where the guess goes far. A few collinear magnetic orders are tried wherever a moment survives, and the relaxation keeps the starting symmetry unless such an order lowers it. All this is at 0 K, for perfectly ordered crystals, without zero-point energy, spin–orbit coupling or a Hubbard U. VASP gives the energies, forces and stresses, and our own optimiser moves the atoms and the cell, with the stress corrected for the finite cutoff."}, "structure": {"cell": {"a": 6.034}, "sites": [["Ti", "4a", 0, 0, 0], ["Co", "4c", 0.25, 0.25, 0.25], ["Sb", "4b", 0.5, 0.5, 0.5]], "relaxed_in": "vdW-DF2", "starting_structure": "a calculated one from the Materials Project", "before_relaxation": {"space_group": "F-43m", "cell": {"a": 5.857}, "sites": [["Ti", "4a", 0, 0, 0], ["Co", "4c", 0.25, 0.25, 0.25], ["Sb", "4b", 0.5, 0.5, 0.5]]}}, "values": {"volume_Å3_per_atom": 18.3, "density_g_per_cm3": 6.91, "formation_energy_eV_per_atom": -0.481, "band_gap_eV": 0.96, "least_direct_gap_eV": 1.53, "magnetic_order": "none"}, "notes_on_the_results": {"notes": ["Relaxed TiCoSb: space group F-43m, 3 atoms in the primitive cell, 18.30 Å³ per atom, 6.91 g/cm³", "Neighbours: Ti has 4 Co at 2.61 Å and 6 Sb at 3.02 Å. Co has 4 Sb at 2.61 Å and 4 Ti at 2.61 Å. Sb has 4 Co at 2.61 Å and 6 Ti at 3.02 Å.", "Formation energy: −0.481 eV per atom, from hcp Ti (space group P6_3/mmc), ferromagnetic hcp Co (space group P6_3/mmc) and rhombohedral Sb (space group R-3m).", "Magnetism: no moments survive from a start with parallel spins.", "Band gap (vdW-DF2): 0.96 eV, indirect, from Γ to X. The least direct gap is 1.53 eV, at a point near k = (0.2, 0.2, 0). Here k is in the reciprocal axes of the conventional cell."]}, "run_times": {"this_calculation": ["VASP, vdW-DF2 single point, 3 runs (3 atoms): from 22 s (5×5×5 k-mesh, spin-polarised, light settings) to 29 s (8×8×8 k-mesh) on 16 vCPUs (Intel Xeon), summing to 76 s.", "The learned potential PET-OMat, finite-difference Hessian to precondition DFT's relaxation (3 atoms): 8 s on 4 vCPUs (AMD EPYC).", "VASP, vdW-DF2 relaxation (3 atoms, 6×6×6 k-mesh, 3 steps): 69 s on 16 vCPUs (Intel Xeon).", "VASP, vdW-DF2 single point with band energies (3 atoms, 7×7×7 k-mesh, bands at 99 k-points): 45 s on 16 vCPUs (Intel Xeon).", "Together these used 51 vCPU-minutes."]}}